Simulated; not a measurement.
{"formula": "C11H11NO2", "space_group": "P2_1/m", "property": "effective masses", "method": {"name": "r²SCAN+rVV10 without spin–orbit coupling or phonons, as the bare bands' conductivity masses, averaged over each edge's carriers at 300 K", "program": "The DFT code and BoltzTraP2 26.3.1"}, "notes": ["A carrier's mass is the harmonic mean over directions.", "The distance to the next band is the least at one k-point, among the states within 0.1 eV of the edge.", "Values are capped at 50 mₑ. A heavier mass is only rough, and the interpolation's noise can make it far too light.", "Coordinates of k are in the reciprocal axes of the conventional cell.", "The remaining notes are on the crystal's structure and ground state.", "In a crystal of molecules, the gap in r²SCAN+rVV10 was typically 35 to 45% narrower than by G₀W₀ in our tests."], "values": {"electron_mass_mₑ": 4.7, "electron_masses_by_direction_mₑ": {"along b": 2.8, "at 2° from a": 3.8, "at 2° from the normal to the ab plane": "over 50"}, "electron_density_of_states_mass_mₑ": 4.3, "effective_density_of_conduction_states_at_300_K_per_cm3": 2.2e+20, "conduction_bottom_at": "zone-boundary point k = (0.5, 0, 0)", "distance_to_the_next_conduction_band_eV": 0.28, "hole_mass_mₑ": 4.3, "hole_masses_by_direction_mₑ": {"along b": 1.8, "at 3° from c": 10, "at 3° from the normal to the bc plane": 29}, "hole_density_of_states_mass_mₑ": 5.2, "effective_density_of_valence_states_at_300_K_per_cm3": 2.9e+20, "valence_top_at": "zone-boundary point k = (0, 0, 0.5)", "distance_to_the_next_valence_band_eV": 0.33}, "structure": {"cell": {"a": 6.313, "b": 6.62, "c": 10.704, "beta": 94.79}, "sites": [["C", "2e", 0.0281, 0.25, 0.0098], ["C", "2e", 0.6009, 0.25, 0.9236], ["C", "2e", 0.6589, 0.25, 0.0518], ["C", "2e", 0.7551, 0.25, 0.8384], ["C", "2e", 0.7947, 0.25, 0.3365], ["C", "2e", 0.8735, 0.25, 0.0965], ["C", "2e", 0.9375, 0.25, 0.2308], ["C", "2e", 0.9615, 0.25, 0.4466], ["C", "2e", 0.969, 0.25, 0.8826], ["C", "4f", 0.3421, 0.5594, 0.6559], ["H", "2e", 0.0887, 0.25, 0.8158], ["H", "2e", 0.1942, 0.25, 0.0442], ["H", "2e", 0.4339, 0.25, 0.8905], ["H", "2e", 0.5361, 0.25, 0.1165], ["H", "2e", 0.7122, 0.25, 0.7383], ["H", "4f", 0.2473, 0.077, 0.663], ["H", "4f", 0.4074, 0.5593, 0.5648], ["H", "4f", 0.474, 0.5605, 0.7281], ["O", "2e", 0.1574, 0.25, 0.4031], ["O", "2e", 0.938, 0.25, 0.5572], ["N", "2e", 0.1369, 0.25, 0.2687]], "relaxed_in": "r²SCAN+rVV10", "starting_structure": "a measured one from the Crystallography Open Database"}, "ground_state": {"method": "r²SCAN+rVV10", "program": "dft", "energy_above_hull_meV_per_atom": 237, "magnetic_order": "none"}, "notes_on_the_results": {"notes": ["Electrons, whose edge lies at the zone-boundary point k = (0.5, 0, 0): 2.79 mₑ along b, 3.83 at 2° from a and 62 at 2° from the normal to the ab plane, with a harmonic mean of 4.72. Their density-of-states mass, with all bands and valleys, is 4.31 mₑ. At the edge's own wavevector, the next band lies 0.54 eV higher. Among the states within 0.1 eV of the edge, that vertical distance falls to about 0.28 eV.", "The remaining notes are on the crystal's structure and ground state.", "Its volume ends 9% smaller and its cell's b ends 6% shorter than in the measured structure from which it began. The calculation leaves out thermal and zero-point expansion."], "on_the_method": {"known_error": "We have no test on crystals of molecules or on bands as narrow as its electrons' and holes', whose masses depend strongly on the functional, and whose real carriers often hop as small polarons."}}, "run_times": {"this_property": ["r²SCAN+rVV10 single point with band energies, 5 runs (50 atoms, 24 k-points): from 19 s (bands at 164 k-points) to 68 s (bands at 320 k-points) on 16 vCPUs (Intel Xeon), summing to 3.2 min.", "BoltzTraP2, band interpolation and Boltzmann transport (50 atoms, 5 bands, 441 irreducible k-points): 4 s on 4 vCPUs (AMD EPYC).", "Together these used 52 vCPU-minutes."]}}